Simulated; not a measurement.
{"formula": "ErZnAl", "space_group": "P6_3/mmc", "property": "surface energy and work function", "of": {"face": "(1 0 -1 0)", "termination": "half a plane of Er, with ZnAl at 1.27 Å beneath it as cut"}, "method": {"name": "r²SCAN on a slab", "program": "our DFT code", "known_error": "In our r²SCAN tests, work functions were 0.2 eV too low on average and up to 0.7 (37 faces of 16 crystals), and five elements' mean surface energies within 21% of measurement; compounds' are untested."}, "notes": ["The surface stress is rough: in our test on one face of a metal, it went from 0.8 to 1.9 N/m with the mesh and the thickness.", "The cut leaves half of one plane on each side, and a face that ends in a whole plane can have very different values.", "The cut breaks 19.2 Er–Al (3.10 Å), 19.2 Er–Zn (3.10 Å) and 6.4 Zn–Al (2.55 Å) bonds per nm², for the two new faces together.", "The slab is bare and stoichiometric. A learned potential (PET-OMat) chose its cut and starting positions, from which r²SCAN relaxed it, with its middle held. A reconstruction may have been missed, and no other thickness was tried.", "The remaining notes are on the crystal's structure and ground state.", "A real form can lie above another if it is made at high pressure or temperature. DFT can also misrank two forms, as r²SCAN puts rutile above anatase, and hcp Co above bcc.", "Er is calculated as trivalent, with its 4f electrons held in the core, so their moment and levels are left out. Its PAW file is pslibrary's, regenerated with an added f projector that was set by agreement with VASP."], "caution": "The crystal's structure or ground state is in some doubt; see the notes after the results.", "structure": {"cell": {"a": 4.412, "c": 7.1}, "sites": [["Er", "2a", 0, 0, 0], ["Zn", "2c", "1/3", "2/3", 0.25], ["Al", "2d", "1/3", "2/3", 0.75]], "relaxed_in": "r²SCAN", "starting_structure": "a calculated one from the Materials Project", "slab": {"atoms": 48, "thickness_A": 15.3, "surface_cell": {"a": 7.1, "b": 8.82, "gamma": 90.0}}}, "values": {"surface_energy_J_per_m2": 1.85, "work_function_eV": 3.26, "tensile_surface_stress_averaged_over_directions_N_per_m": 1.1, "outer_atoms_move_out_from_slab_middle_A": {"Er": -0.17}}, "ground_state": {"method": "r²SCAN", "program": "our DFT code", "energy_above_hull_meV_per_atom": 27, "magnetic_order_without_4f_moments": "none"}, "notes_on_the_results": {"notes": ["Another cut of this face gives 1.71 J/m².", "The remaining notes are on the crystal's structure and ground state.", "The crystal lies 27 meV per atom above another structure of this formula, one built by analogy with a form of ErZnGa, in space group P6_3mc."]}, "run_times": {"this_property": ["The learned potential PET-OMat, first guess at the structure, which DFT may not use (6 atoms): 9 s on 4 vCPUs (AMD EPYC).", "The learned potential PET-OMat, screening and relaxations of candidate slabs, 3 runs (at most 112 atoms): from 51 s (1 face) to 5.0 min (13 faces) on 16 vCPUs (AMD EPYC), summing to 6.8 min.", "Our DFT code, r²SCAN relaxation in a fixed cell, 4 runs (cell with vacuum): from 9 s (12 atoms, 81 k-points, 4 steps) to 45 s (48 atoms, 30 k-points, 5 steps) on 16 vCPUs (AMD EPYC), summing to 1.9 min.", "Our DFT code, r²SCAN single point, 4 runs: from 24 s (24 atoms, 104 k-points, cell with vacuum) to 55 s (48 atoms, 56 k-points, cell with vacuum) on 16 vCPUs, summing to 2.4 min.", "Our DFT code, r²SCAN single point, 4 runs: from 23 s (6 atoms, 1,690 k-points) to 2.4 min (6 atoms, 1,950 k-points) on 4 vCPUs (Intel Xeon), summing to 5.0 min.", "Together these used 3.3 vCPU-hours.", "These runs were for 4 cuts of its faces together."]}}